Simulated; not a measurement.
{"formula": "C28H26N4O8", "space_group": "P-1", "property": "electric field gradients and quadrupole couplings", "method": {"name": "r²SCAN+rVV10", "program": "dft", "known_error": "In our tests on 74 crystals, 83 quadrupole couplings of various elements lay typically 10% from the measured ones, and within 25% four times in five, though small ones can be far off."}, "notes": ["The gradients are for atoms at rest. Vzz is the tensor's principal value of largest size. A coupling is the size of eQVzz/h, for the isotope's tabulated quadrupole moment Q (Stone, IAEA, INDC(NDS)-0833, 2021). A site's number counts its element's sites in the structure's order.", "Our tests had no ²H, and no ¹⁴N in a molecule. Where water or a CH₃, NH₃ or NH₄ group turns, a measured coupling is an average, and can be far smaller.", "The remaining notes are on the crystal's structure and ground state.", "In a crystal of molecules, the gap in r²SCAN+rVV10 was typically 35 to 45% narrower than by G₀W₀ in our tests."], "caution": "Some of these results are doubtful; see the notes after them.", "structure": {"cell": {"a": 6.977, "b": 8.477, "c": 11.281, "alpha": 99.88, "beta": 104.9, "gamma": 109.41}, "sites": [["C", "2i", -0.0022, 0.2806, 0.1344], ["C", "2i", 0.0147, 0.7539, 0.9937], ["C", "2i", 0.0232, 0.2143, 0.4481], ["C", "2i", 0.0808, 0.9582, 0.5252], ["C", "2i", 0.1345, 0.3714, 0.5638], ["C", "2i", 0.1412, 0.367, 0.9735], ["C", "2i", 0.1583, 0.4314, 0.2224], ["C", "2i", 0.1863, 0.9121, 0.0902], ["C", "2i", 0.2281, 0.9302, 0.2208], ["C", "2i", 0.2607, 0.0871, 0.6455], ["C", "2i", 0.2963, 0.514, 0.068], ["C", "2i", 0.3135, 0.0495, 0.0545], ["C", "2i", 0.3899, 0.081, 0.3081], ["C", "2i", 0.4714, 0.1955, 0.1487], ["H", "2i", 0.1025, 0.7598, 0.6163], ["H", "2i", 0.1148, 0.8085, 0.833], ["H", "2i", 0.1367, 0.2094, 0.3982], ["H", "2i", 0.1533, 0.9363, 0.4522], ["H", "2i", 0.1448, 0.3475, 0.8768], ["H", "2i", 0.1374, 0.8285, 0.2553], ["H", "2i", 0.1724, 0.4636, 0.3223], ["H", "2i", 0.2888, 0.0473, 0.9553], ["H", "2i", 0.3398, 0.6138, 0.6186], ["H", "2i", 0.421, 0.6116, 0.048], ["H", "2i", 0.4271, 0.1004, 0.4104], ["H", "2i", 0.428, 0.6942, 0.8744], ["H", "2i", 0.5263, 0.2988, 0.7035], ["O", "2i", 0.1084, 0.3748, 0.6671], ["O", "2i", 0.2583, 0.5072, 0.5382], ["O", "2i", 0.2619, 0.0841, 0.7536], ["O", "2i", 0.4133, 0.2006, 0.6191], ["N", "2i", 0.3047, 0.5464, 0.1897], ["N", "2i", 0.4907, 0.788, 0.7268]], "relaxed_in": "r²SCAN+rVV10", "starting_structure": "a measured one from the Crystallography Open Database"}, "values": {"sites": {"C1": {"Vzz_1e21_V_per_m2": 2.98, "asymmetry": 0.1}, "C2": {"Vzz_1e21_V_per_m2": 3.38, "asymmetry": 0.33}, "C3": {"Vzz_1e21_V_per_m2": 0.72, "asymmetry": 0.87}, "C4": {"Vzz_1e21_V_per_m2": -0.92, "asymmetry": 0.71}, "C5": {"Vzz_1e21_V_per_m2": 3.93, "asymmetry": 0.74}, "C6": {"Vzz_1e21_V_per_m2": 3.01, "asymmetry": 0.17}, "C7": {"Vzz_1e21_V_per_m2": 3.45, "asymmetry": 0.74}, "C8": {"Vzz_1e21_V_per_m2": 3.27, "asymmetry": 0.35}, "C9": {"Vzz_1e21_V_per_m2": 3.19, "asymmetry": 0.12}, "C10": {"Vzz_1e21_V_per_m2": 3.78, "asymmetry": 0.72}, "C11": {"Vzz_1e21_V_per_m2": 2.98, "asymmetry": 0.69}, "C12": {"Vzz_1e21_V_per_m2": 3.12, "asymmetry": 0.13}, "C13": {"Vzz_1e21_V_per_m2": 3.03, "asymmetry": 0.73}, "C14": {"Vzz_1e21_V_per_m2": 2.92, "asymmetry": 0.69}, "H1": {"Vzz_1e21_V_per_m2": 2.68, "asymmetry": 0.04, "isotope": "2H", "quadrupole_coupling_size_MHz": 0.185, "highest_NQR_line_MHz": 0.141}, "H2": {"Vzz_1e21_V_per_m2": 2.81, "asymmetry": 0.08, "isotope": "2H", "quadrupole_coupling_size_MHz": 0.194, "highest_NQR_line_MHz": 0.149}, "H3": {"Vzz_1e21_V_per_m2": 2.77, "asymmetry": 0.05, "isotope": "2H", "quadrupole_coupling_size_MHz": 0.192, "highest_NQR_line_MHz": 0.146}, "H4": {"Vzz_1e21_V_per_m2": 2.73, "asymmetry": 0.01, "isotope": "2H", "quadrupole_coupling_size_MHz": 0.189, "highest_NQR_line_MHz": 0.142}, "H5": {"Vzz_1e21_V_per_m2": 2.73, "asymmetry": 0.09, "isotope": "2H", "quadrupole_coupling_size_MHz": 0.189, "highest_NQR_line_MHz": 0.146}, "H6": {"Vzz_1e21_V_per_m2": 2.73, "asymmetry": 0.09, "isotope": "2H", "quadrupole_coupling_size_MHz": 0.189, "highest_NQR_line_MHz": 0.146}, "H7": {"Vzz_1e21_V_per_m2": 2.69, "asymmetry": 0.09, "isotope": "2H", "quadrupole_coupling_size_MHz": 0.186, "highest_NQR_line_MHz": 0.144}, "H8": {"Vzz_1e21_V_per_m2": 2.73, "asymmetry": 0.07, "isotope": "2H", "quadrupole_coupling_size_MHz": 0.188, "highest_NQR_line_MHz": 0.145}, "H9": {"Vzz_1e21_V_per_m2": 1.67, "asymmetry": 0.19, "isotope": "2H", "quadrupole_coupling_size_MHz": 0.116, "highest_NQR_line_MHz": 0.092}, "H10": {"Vzz_1e21_V_per_m2": 2.81, "asymmetry": 0.06, "isotope": "2H", "quadrupole_coupling_size_MHz": 0.194, "highest_NQR_line_MHz": 0.149}, "H11": {"Vzz_1e21_V_per_m2": 2.7, "asymmetry": 0.09, "isotope": "2H", "quadrupole_coupling_size_MHz": 0.186, "highest_NQR_line_MHz": 0.144}, "H12": {"Vzz_1e21_V_per_m2": 2.82, "asymmetry": 0.07, "isotope": "2H", "quadrupole_coupling_size_MHz": 0.195, "highest_NQR_line_MHz": 0.15}, "H13": {"Vzz_1e21_V_per_m2": 1.21, "asymmetry": 0.26, "isotope": "2H", "quadrupole_coupling_size_MHz": 0.084, "highest_NQR_line_MHz": 0.068}, "O1": {"Vzz_1e21_V_per_m2": -14.1, "asymmetry": 0.14, "isotope": "17O", "quadrupole_coupling_size_MHz": 8.76, "highest_NQR_line_MHz": 2.62}, "O2": {"Vzz_1e21_V_per_m2": 12.1, "asymmetry": 0.17, "isotope": "17O", "quadrupole_coupling_size_MHz": 7.47, "highest_NQR_line_MHz": 2.23}, "O3": {"Vzz_1e21_V_per_m2": -14.5, "asymmetry": 0.11, "isotope": "17O", "quadrupole_coupling_size_MHz": 8.98, "highest_NQR_line_MHz": 2.69}, "O4": {"Vzz_1e21_V_per_m2": 11.6, "asymmetry": 0.15, "isotope": "17O", "quadrupole_coupling_size_MHz": 7.16, "highest_NQR_line_MHz": 2.14}, "N1": {"Vzz_1e21_V_per_m2": -7.82, "asymmetry": 0.24, "Vzz_axis": "at 59° to its shortest bond (to C)", "isotope": "14N", "quadrupole_coupling_size_MHz": 3.86, "highest_NQR_line_MHz": 3.13}, "N2": {"Vzz_1e21_V_per_m2": -8.12, "asymmetry": 0.27, "Vzz_axis": "at 59° to its shortest bond (to C)", "isotope": "14N", "quadrupole_coupling_size_MHz": 4.01, "highest_NQR_line_MHz": 3.28}}}, "ground_state": {"method": "r²SCAN+rVV10", "program": "dft", "energy_above_hull_meV_per_atom": 187, "magnetic_order": "none"}, "notes_on_the_results": {"notes": ["By Löwdin's projections, N1's p orbital along the axis of Vzz holds 1.52 electrons, and the two across it 1.18 each on average; N2's p orbital along the axis of Vzz holds 1.54 electrons, and the two across it 1.17 each on average. These counts move charge from anions to cations, so they compare only between sites with like neighbours, and to about 0.03 electron. In our tests such counts followed large changes of a gradient, but not always those of about 10%.", "Where the asymmetry is near 1, Vzz's sign and axis say little.", "The remaining notes are on the crystal's structure and ground state.", "Its volume ends 8% smaller and its cell's a ends 6% shorter than in the measured structure from which it began. The calculation leaves out thermal and zero-point expansion."]}, "run_times": {"this_property": ["r²SCAN+rVV10 single point with electric field gradients (66 atoms, 72 k-points): 23 s on 16 vCPUs (AMD EPYC).", "r²SCAN+rVV10 single point (66 atoms, 72 k-points): 35 s on 16 vCPUs (AMD EPYC).", "Together these used 15 vCPU-minutes."]}}